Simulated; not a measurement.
{"formula": "LiPrO2", "space_group": "P2_1/c", "property": "point defect", "of": {"defect": "Zr on Pr's site"}, "method": {"name": "DD-RSH-CAM supercell at one k-point, with the atoms held where r²SCAN left them after a search in PBEsol, and corrected for its size", "program": "VASP 6.6.1, with our DFT code for the band gap and the permittivities, and pydefect 0.10.1 for the correction", "known_error": "Seventeen donors' levels were 0.19 eV from measured ones on average, but the six deeper than 0.1 eV were 0.4 off and the worst 1.7."}, "notes": ["Charges from +1 to −1 were calculated, in a supercell of 64 atoms whose images lie 9.5 Å apart. There, at one mean-value k-point, away from Γ, VASP relaxed eleven defect structures with PBEsol, and then, with r²SCAN, the best at each charge that the defect held. A relaxation stops, often at its first step in the second functional, once it is predicted to gain under 4 meV more in the first or 8 meV in the second, and that gain is counted. One that runs out of steps may have up to 50 meV left. The size correction (after Kumagai and Oba) uses a static permittivity of 15.1 to 19.5 by axis.", "Where Zr has a partly filled d or f shell, its levels are less sure, since its structures and spins come from semilocal functionals, and a hybrid too can misplace such a shell.", "Each charge's spin was chosen at a k-point that splits degenerate levels, and in PBEsol unless another came close there, so a higher one may be the true one. Only the nearest neighbours are listed, so longer bonds may be left out.", "The remaining notes are on the crystal's structure and ground state.", "Pr is calculated as trivalent, with its 4f electrons held in the core, so their moment and levels are left out. Its PAW file is pslibrary's, regenerated with an added f projector that was set by agreement with VASP.", "Pr's filled 4f level can really lie above the anions' bands, and narrow the gap greatly.", "The gap in r²SCAN is usually too narrow, unless a real 4f level lies inside it."], "caution": "Some of these results are doubtful; see the notes after them.", "values": {"host_band_gap_eV": 6.23, "stable_charges": [1, 0, -1], "further_charges_may_be_stable": true, "transition_levels": [{"charges": "+1/0", "above_valence_band_eV": 5.26, "below_conduction_band_eV": 0.97}, {"charges": "0/-1", "above_valence_band_eV": 5.45, "below_conduction_band_eV": 0.79}]}, "structure": {"cell": {"a": 5.813, "b": 6.146, "c": 5.827, "beta": 102.26}, "sites": [["Li", "4e", 0.1638, 0.1418, 0.1888], ["Pr", "4e", 0.2989, 0.57, 0.1984], ["O", "4e", 0.0733, 0.6305, 0.7961], ["O", "4e", 0.4084, 0.2386, 0.9838]], "relaxed_in": "r²SCAN", "starting_structure": "a calculated one from the Materials Project"}, "ground_state": {"method": "r²SCAN", "program": "our DFT code", "energy_above_hull_meV_per_atom": 0, "magnetic_order_without_4f_moments": "none"}, "notes_on_the_results": {"notes": ["VASP then ran DD-RSH-CAM on four of the defect's structures and on the perfect cell, with the atoms held. Those are the states that were stable in r²SCAN or might become so, with any other spin that lay lowest in PBEsol but that neither of the two could hold, and the hybrid hasn't tested any other charge. The valence-band top is the perfect cell's highest level, moved by r²SCAN's step from its k-point to the true top, and the gap of 6.2 eV is DD-RSH-CAM's by our DFT code. The 4f electrons of Pr are held in the core, so any band edge, level or trapping that they would bring is left out. DD-RSH-CAM's share of exact exchange falls from 100% at short range to 24% at long range, which is the inverse of the crystal's electronic permittivity, and is half way between at 0.4 Å.", "As the Fermi level rises through the gap, the defect's charge goes from +1 to 0, then −1. (+1/0) lies 5.26 eV above the valence-band top and 0.97 eV below the conduction-band bottom. (0/−1) lies 5.45 eV above the valence-band top and 0.79 eV below the conduction-band bottom.", "Counting from the valence-band top, the study from r²SCAN's energies, in HSE06's gap of 5.0 eV, has (+1/0) at 4.14 eV. That puts (+1/0) 0.82 eV below HSE06's conduction-band bottom. That study's energy at a charge of 0 isn't plain r²SCAN's, whose self-interaction tends to spread a carrier. The trapped electron's energy is taken from its orbital, as calculated in the same structure without that carrier.", "At a charge of +1, it has 7 O at 2.14 to 2.49 Å and 1 Li at 2.67 Å, where Pr had 7 O at 2.40 to 2.54 Å and 1 Li at 2.74 Å. At a charge of 0, with one unpaired electron and 67% of the atoms' spin on one Zr, it has 6 O at 2.11 to 2.41 Å and 1 Li at 2.77 Å, where Pr had 7 O at 2.40 to 2.54 Å and 1 Li at 2.74 Å (of which 1 O is now 2.95 Å away), and lies 0.3 Å off the site. At a charge of −1, it has 5 O at 2.11 to 2.63 Å and 1 Li at 2.88 Å, where Pr had 7 O at 2.40 to 2.54 Å and 1 Li at 2.74 Å (of which 2 O are now 2.70 to 3.17 Å away), and lies 0.5 Å off the site.", "With self-interaction taken out, the study in r²SCAN traps an electron 0.82 eV from the conduction-band bottom, at a charge of 0. Methods can differ by half an eV or more on such a carrier, even on one structure.", "No starting structure put a second electron into the first one's distortion, so a state with two may lie lower than any here, which would deepen its level or add one.", "The charge 0 is stable by only 0.10 eV, which is within this method's error, so it may not be stable at all. In the study in r²SCAN, the last electron at a charge of −1 is bound hardly more deeply, if at all, than one that traps itself in the perfect crystal, which gains perhaps 0.24 eV with its self-interaction avoided. So it may belong or pass to the host, and that charge may not be stable. In our tests on nine oxides of Zn, Cd or main-group metals, DD-RSH-CAM's gap was always wider than the measured one, by 0.7 eV on average. So this gap may be too wide, and levels may lie nearer one edge or both than is given.", "The remaining notes are on the crystal's structure and ground state.", "Learned potentials relaxed some other structures of this formula and put them higher, and DFT didn't calculate them, so one may still be lower."]}, "run_times": {"this_property": ["Our DFT code, r²SCAN DFPT permittivity and Born charges with their ground state (16 atoms, 48 k-points, 4×4×4 k-mesh for the field's response in a reduced basis, 128-point k-mesh for the sum of the electric susceptibility): 73 s on 16 vCPUs (AMD EPYC).", "Our DFT code, RPA@r²SCAN dielectric matrix at one q-point with its ground state (16 atoms, 4 k-points, 849 empty bands, 150 eV screening cutoff): 22 s on 16 vCPUs (AMD EPYC).", "Our DFT code, DD-RSH-CAM single point (16 atoms, 30 k-points): 36 s on 16 vCPUs (AMD EPYC).", "Our DFT code, DD-RSH-CAM's screened stand-in single point with band energies (16 atoms, 30 k-points, bands at 3 k-points): 73 s on 16 vCPUs (AMD EPYC).", "Our DFT code, r²SCAN single point (16 atoms, 48 k-points): 10 s on 4 vCPUs (AMD EPYC).", "Our DFT code, HSE06 single point with band energies (16 atoms, 30 k-points, bands at 3 k-points): 73 s on 16 vCPUs (AMD EPYC).", "Our DFT code, r²SCAN single point with band energies (16 atoms, 90 k-points, bands at 4 k-points): 12 s on 4 vCPUs (AMD EPYC).", "Our DFT code, r²SCAN DFPT Γ-point phonons, permittivity and Born charges with their ground state (16 atoms, 48 k-points, 4×4×4 k-mesh for the field's response in a reduced basis, 128-point k-mesh for the sum of the electric susceptibility): 4.5 min on 16 vCPUs (AMD EPYC).", "pydefect, finite-size charge corrections, 20 runs: 2 to 5 s each on 4 vCPUs (AMD EPYC), summing to 49 s.", "Its runs, timed or not, include those on the perfect crystal, and the semilocal search for the defect's structures."]}}